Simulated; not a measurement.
{"formula": "Hf2Ni4AlSi3", "space_group": "P-4m2", "property": "plasma frequency and Fermi velocity", "method": {"name": "r²SCAN", "program": "The DFT code and BoltzTraP2 26.3.1", "known_error": "In our tests on 28 metals, its plasma frequencies missed the measured ones by 13% in the median and were mostly too high, most of all in the magnets Fe and FeSn, at 1.7 and 2.6 times the measured."}, "notes": ["BoltzTraP2 interpolated the bands from 164 irreducible k-points. The sums over the Fermi surface are at 300 K, without spin–orbit coupling. The plasma frequency is Drude's, unscreened. All electrons are taken to have one mean free path λ, which isn't calculated. Correlations that make electrons heavier are left out."], "values": {"plasma_frequency_eV": 4.53, "rms_fermi_velocity_1e5_m_per_s": 4.76, "resistivity_times_mean_free_path_1e-16_ohm_m2": 12.3, "lowest_plasma_frequency_eV": 4.51, "highest_plasma_frequency_eV": 4.58, "resistivity_times_mean_free_path_along_best_axis_1e-16_ohm_m2": 12.0, "resistivity_times_mean_free_path_along_worst_axis_1e-16_ohm_m2": 12.8}, "structure": {"cell": {"a": 3.744, "c": 9.678}, "sites": [["Hf", "2g", 0, 0.5, 0.2415], ["Ni", "1a", 0, 0, 0], ["Ni", "1b", 0.5, 0.5, 0], ["Ni", "2g", 0, 0.5, 0.6412], ["Al", "1c", 0.5, 0.5, 0.5], ["Si", "1d", 0, 0, 0.5], ["Si", "2g", 0, 0.5, 0.8661]], "relaxed_in": "r²SCAN", "starting_structure": "a calculated one from the Alexandria database"}, "ground_state": {"method": "r²SCAN", "program": "dft", "energy_above_hull_meV_per_atom": 56, "magnetic_order": "none"}, "notes_on_the_results": {"notes": ["The plasma frequency is 4.51 eV in the ab plane and 4.58 along c, with a root mean square of 4.53. On their own k-mesh, these sums have 0.47 states per eV and atom at the Fermi level.", "The resistivity times λ is 12.0 × 10⁻¹⁶ Ω m² in the ab plane and 12.8 along c, with a harmonic mean of 12.3."]}, "run_times": {"this_property": ["r²SCAN single point with band energies (10 atoms, 324 k-points, bands at 72 k-points): 17 s on 4 vCPUs (AMD EPYC).", "r²SCAN single point with band energies, 2 runs (10 atoms, 324 k-points): 12 s (bands at 164 k-points) and 23 s (bands at 320 k-points) on 16 vCPUs (AMD EPYC).", "BoltzTraP2, band interpolation and Boltzmann transport, 2 runs (10 atoms, 6 bands): 5 s (72 irreducible k-points) and 5 s (164 irreducible k-points) on 4 vCPUs (Intel Xeon).", "Together these used 11 vCPU-minutes."]}}